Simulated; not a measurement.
{"formula": "Ca4LaO(BO3)3", "space_group": "Cm", "property": "point defect", "of": {"defect": "Ca vacancy", "site": ["Ca", "4b", 0.1287, 0.3186, 0.3381]}, "method": {"name": "HSE06 supercell at one k-point, with the atoms held where r²SCAN left them after a search in PBEsol, and corrected for its size", "program": "VASP 6.6.1, with our DFT code for the band gap and the permittivities, and pydefect 0.10.1 for the correction", "known_error": "This sort of defect wasn't checked systematically, but donors' levels deeper than 0.1 eV were 0.3 eV from measured ones on average, and anion vacancies' 0.5 eV; it binds localised holes less deeply than our study in r²SCAN, by up to 2 eV in the widest gaps."}, "notes": ["At a charge of 0 or above, the vacancy's holes can bond the anions around it in many ways. So further starting structures brought those anions together, or moved one towards the empty site. The most promising new structures, if any, were also relaxed in r²SCAN, and count where it finds them clearly lower. A still lower one isn't ruled out. Much of the conduction-band bottom lies on La, whose 4f levels r²SCAN misplaces, so the defect's levels are less sure than usual.", "Only the nearest neighbours are listed, so longer bonds may be left out.", "The remaining notes are on the crystal's structure and ground state.", "The gap in r²SCAN is typically 20 to 30% too narrow, by our tests."], "caution": "Some of these results are doubtful; see the notes after them.", "structure": {"cell": {"a": 8.147, "b": 16.047, "c": 3.628, "beta": 101.4}, "sites": [["Ca", "4b", 0, 0.1144, 0], ["Ca", "4b", 0.1287, 0.3186, 0.3381], ["La", "2a", 0.3532, 0, 0.6652], ["B", "2a", 0.7412, 0, 0.3764], ["B", "4b", 0.3128, 0.1958, 0.7578], ["O", "2a", 0.1734, 0, 0.0818], ["O", "2a", 0.5683, 0, 0.279], ["O", "4b", 0.1601, 0.1687, 0.5588], ["O", "4b", 0.322, 0.2707, 0.9453], ["O", "4b", 0.326, 0.4252, 0.4247], ["O", "4b", 0.4554, 0.1485, 0.7631]], "relaxed_in": "r²SCAN", "starting_structure": "a measured one from the Crystallography Open Database"}, "values": {"host_band_gap_eV": 6.06, "stable_charges": null, "transition_levels": [{"charges": "+2/-1", "above_valence_band_eV": null, "below_conduction_band_eV": null}, {"charges": "-1/-2", "above_valence_band_eV": 1.22, "below_conduction_band_eV": 4.84}]}, "ground_state": {"method": "r²SCAN", "program": "our DFT code", "energy_above_hull_meV_per_atom": 1, "magnetic_order": "none"}, "notes_on_the_results": {"notes": ["Charges from +2 to −2 were calculated, in a supercell of 72 atoms whose images lie 9.8 Å apart. There, at one mean-value k-point, away from Γ, VASP relaxed 40 defect structures with PBEsol, and then, with r²SCAN, the best at each charge that the defect held. A relaxation stops, often at its first step in the second functional, once it is predicted to gain under 4 meV more in the first or 8 meV in the second, and that gain is counted. One that runs out of steps may have up to 50 meV left. The size correction (after Kumagai and Oba) uses a static permittivity of 8.8 to 14.7 by axis. Of two sites it is on the one that is lowest at a charge of −2, by 0.15 eV in PBEsol. Its other charges were started only there, and on another site its levels may differ.", "VASP then ran HSE06 on three of the defect's structures and on the perfect cell, with the atoms held. Those are the states that were stable in r²SCAN or might become so, and the hybrid hasn't tested any other charge. The valence-band top is the perfect cell's highest level, moved by r²SCAN's step from its k-point to the true top, and the gap of 6.1 eV is HSE06's by our DFT code.", "As the Fermi level rises through the gap, the defect's charge seems to go from +2 to −1, then −2. (+2/−1) isn't settled: at a charge of +1, its electron might trap itself in so polar a crystal, and no distortion that would trap it was calculated. The charge of +2 may not be stable at all, since the state at a charge of 0 may lie lower. The charge of −1 may not be stable at all, since the state at a charge of +1 may lie lower. (−1/−2) lies 1.22 eV above the valence-band top and 4.84 eV below the conduction-band bottom.", "Counting from the valence-band top, the study from r²SCAN's energies, in the same gap, has (0/−1) not settled; (−1/−2) at 2.08 eV. That study's energy at a charge of −1 isn't plain r²SCAN's, whose self-interaction tends to spread a carrier. The trapped hole's energy is taken from its orbital, as calculated in the same structure without that carrier.", "At a charge of −2, its 6 nearest O (at first 2.33 to 2.56 Å away) move by 0.1 to 0.4 Å outwards, and its nearest B (at first 2.75 Å away) moves about 0.1 Å outwards. At a charge of −1, with one unpaired electron and 64% of the atoms' spin on one O, its 6 nearest O (at first 2.33 to 2.56 Å away) move by up to 0.4 Å outwards, and its nearest B (at first 2.75 Å away) moves about 0.05 Å outwards. At a charge of +2, one O atom nearby moves 2.2 Å, into the empty site, and then has 2 O at 1.49 Å.", "At a charge of +2, HSE06 leaves a force of 1.3 eV/Å, net of any in the perfect cell, on an atom, so that state might gain up to some tenths of an eV by relaxing. With self-interaction taken out, the study in r²SCAN traps a hole 2.08 eV from the valence-band top, at a charge of −1. Methods can differ by half an eV or more on such a carrier, even on one structure.", "These further numbers aren't settled. By HSE06's own states, at +2, −1 and −2, (+2/−1) lies 0.38 eV above the valence-band top.", "HSE06 often makes so wide a gap too narrow, by a few tenths of an eV or, in the widest, by over 2 eV, so levels may lie further from one edge or both than is given, and one just inside the true gap may be missed."]}, "run_times": {"this_property": ["Our DFT code, r²SCAN single point (18 atoms, 48 k-points): 15 s on 4 vCPUs (AMD EPYC).", "Our DFT code, HSE06 single point (18 atoms, 24 k-points): 41 s on 16 vCPUs (AMD EPYC).", "Our DFT code, r²SCAN single point with band energies (18 atoms, 81 k-points, bands at 4 k-points): 18 s on 4 vCPUs (AMD EPYC).", "Our DFT code, r²SCAN DFPT Γ-point phonons, permittivity and Born charges with their ground state (18 atoms, 48 k-points, further k-points of its own for the field's response): 48 s on 16 vCPUs (AMD EPYC).", "pydefect, finite-size charge corrections, 43 runs: 2 to 7 s each on 4 vCPUs, summing to 2.2 min.", "Its runs, timed or not, include those on the perfect crystal, and the semilocal search for the defect's structures."]}}